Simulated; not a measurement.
{"formula": "Sr6N3HI2", "space_group": "P-3m1", "property": "orbital make-up of the electronic states", "method": {"name": "r²SCAN+rVV10, with Löwdin's projections of the states", "program": "our DFT code", "known_error": "In our tests on 61 crystals, our DFT code and VASP agreed within 0.05 eV on a centre and 1 point on a share nine times in ten, but another choice of orbitals often changes a share by 10 to 60% of itself, and typically moves a centre by 0.1 eV, or by 0.3 for an early metal's d and 0.7 for a metal's p."}, "notes": ["Our DFT code projects the states on free atoms' orbitals, made orthogonal by Löwdin's method, and our own script averages over energy, so counts and shares are approximate.", "A shell's centre is the mean energy of the middle 80% of its filled states, over all its element's atoms, and its marks are the means around their 10% and 90% points. Its count includes its share of the bonds, so a formally empty shell has one too.", "What a shell has below the lowest energy that is counted, as in the 2s bands of N, O and F, is left out, so its count can be short.", "Energies are from the valence-band top, and states are counted down to −12 eV. A shell may have gaps between its marks, so its centre is a mean and needn't be a level. Weight in a distant band can pull a mark far out, and the centre too.", "The shares of the highest filled and the lowest empty state are means over any states that are degenerate with them. Those within 0.3 eV can differ, since a flatter band nearby can outweigh that state.", "The rest of the states lies in shells that aren't named, such as most elements' outer s, or in no orbital, as between the atoms. Most metals' empty p shells aren't projected on, so their neighbours' counts and shares take in part of that weight.", "The empty d shell of Sr is projected on for the shares, and not for the counts.", "The d shell of Sr is wide enough to take in part of the neighbours' states, so its weight in the filled states can be too high.", "These states are calculated without spin–orbit coupling, which would split I 5p.", "The remaining notes are on the crystal's structure and ground state.", "The gap in r²SCAN+rVV10 is typically 20 to 30% too narrow, by our tests."], "values": {"filled_shells": {"N 2p": {"electrons_per_atom": 4.8, "centre_eV": -0.32, "lower_mark_eV": -0.8, "upper_mark_eV": 0.0}, "H 1s": {"electrons_per_atom": 1.6, "centre_eV": -3.0, "lower_mark_eV": -3.5, "upper_mark_eV": -2.0}, "I 5p": {"electrons_per_atom": 5.7, "centre_eV": -3.28, "lower_mark_eV": -4.3, "upper_mark_eV": -1.9}}, "shares_within_0.3_eV_of_the_valence_band_top_percent": {"N 2p": 75, "Sr 4d": 20, "I 5p": 1, "the rest": 5}, "shares_within_0.3_eV_of_the_conduction_band_bottom_percent": {"Sr 4d": 81, "N 2p": 4, "the rest": 14}, "shares_of_the_highest_filled_state_percent": {"N 2p": 83, "Sr 4d": 10, "the rest": 7}, "shares_of_the_lowest_empty_state_percent": {"Sr 4d": 83, "N 2p": 2, "the rest": 16}}, "structure": {"cell": {"a": 3.937, "c": 21.612}, "sites": [["Sr", "2c", 0, 0, 0.2978], ["Sr", "2d", "1/3", "2/3", 0.0612], ["Sr", "2d", "1/3", "2/3", 0.5797], ["N", "1a", 0, 0, 0], ["N", "2d", "1/3", "2/3", 0.3589], ["H", "1b", 0, 0, 0.5], ["I", "2d", "1/3", "2/3", 0.8205]], "relaxed_in": "r²SCAN+rVV10", "starting_structure": "a calculated one, made by putting other elements into a structure from the Materials Project or the Crystallography Open Database and relaxing it with the learned potential PET-OMat"}, "ground_state": {"method": "r²SCAN+rVV10", "program": "our DFT code", "energy_above_hull_meV_per_atom": 9, "magnetic_order": "none"}, "run_times": {"this_property": ["Our DFT code, r²SCAN+rVV10 single point with density of states, 2 runs (12 atoms, 192 k-points, 768-point k-mesh for the density of states): 25 to 27 s each on 16 vCPUs (Intel Xeon).", "Of these, the runs added for the analysis of the shells (methods run: r²SCAN+rVV10) used 7.2 vCPU-minutes.", "Of these, the runs added for the analysis of the band edges (methods run: r²SCAN+rVV10) used 6.7 vCPU-minutes.", "A calculation may also rest on runs that weren't added for it."]}}